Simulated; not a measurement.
{"formula": "CsNa8B21O36", "space_group": "I-4", "property": "point defect", "of": {"defect": "Be on B's site", "site": ["B", "2c", 0, 0.5, 0.25]}, "method": {"name": "HSE06 supercell at one k-point, with the atoms held where r²SCAN left them after a search in PBEsol, and corrected for its size", "program": "VASP 6.6.1, with our DFT code for the band gap and the permittivities, and pydefect 0.10.1 for the correction", "known_error": "Only two deep acceptors' levels were checked, which were 0.06 and 0.13 eV deeper than measured; it binds localised holes less deeply than our study in r²SCAN, by up to 2 eV in the widest gaps."}, "notes": ["Only the nearest neighbours are listed, so longer bonds may be left out.", "The remaining notes are on the crystal's structure and ground state.", "The gap in r²SCAN is typically 20 to 30% too narrow, by our tests."], "caution": "Some of these results are doubtful; see the notes after them.", "values": {"host_band_gap_eV": 6.55, "stable_charges": [0, -1], "further_charges_may_be_stable": true, "transition_levels": [{"charges": "0/-1", "above_valence_band_eV": 0.95, "below_conduction_band_eV": 5.61}]}, "structure": {"cell": {"a": 15.045, "c": 6.599}, "sites": [["Cs", "2a", 0, 0, 0], ["Na", "8g", 0.1025, 0.3925, 0.9528], ["Na", "8g", 0.1734, 0.2119, 0.262], ["B", "2c", 0, 0.5, 0.25], ["B", "8g", 0.0177, 0.7851, 0.4811], ["B", "8g", 0.0463, 0.7374, 0.8413], ["B", "8g", 0.0878, 0.6135, 0.0722], ["B", "8g", 0.1044, 0.2131, 0.7226], ["B", "8g", 0.1182, 0.7688, 0.1728], ["O", "8g", 0.0258, 0.4225, 0.3735], ["O", "8g", 0.0414, 0.8021, 0.2892], ["O", "8g", 0.0501, 0.2436, 0.8709], ["O", "8g", 0.0559, 0.6407, 0.8878], ["O", "8g", 0.0708, 0.1952, 0.5305], ["O", "8g", 0.0722, 0.7503, 0.626], ["O", "8g", 0.1034, 0.7909, 0.9629], ["O", "8g", 0.1286, 0.6708, 0.2031], ["O", "8g", 0.193, 0.2024, 0.7541]], "relaxed_in": "r²SCAN", "starting_structure": "a calculated one from the Open Quantum Materials Database"}, "ground_state": {"method": "r²SCAN", "program": "our DFT code", "energy_above_hull_meV_per_atom": 0, "magnetic_order": "none"}, "notes_on_the_results": {"notes": ["Charges from +1 to −1 were calculated, in a supercell of 132 atoms whose images lie 11.1 Å apart. There, at one mean-value k-point, away from Γ, VASP relaxed twelve defect structures with PBEsol, and then, with r²SCAN, the best at each charge that the defect held. A relaxation stops, often at its first step in the second functional, once it is predicted to gain under 4 meV more in the first or 8 meV in the second, and that gain is counted. One that runs out of steps may have up to 50 meV left. The size correction (after Kumagai and Oba) uses a static permittivity of 7.7 to 8.4 by axis. Of three sites it is on the one that is lowest at a charge of −1, by 0.47 and 0.82 eV in PBEsol. Its other charges were started only there, and on another site its levels may differ. Of the six sites that B has, only three were calculated.", "VASP then ran HSE06 on two of the defect's structures and on the perfect cell, with the atoms held. Those are the states that were stable in r²SCAN or might become so, and the hybrid hasn't tested any other charge. The valence-band top is the perfect cell's highest level, moved by r²SCAN's step from its k-point to the true top, and the gap of 6.6 eV is HSE06's by our DFT code.", "As the Fermi level rises through the gap, the defect's charge goes from 0 to −1. (0/−1) lies 0.95 eV above the valence-band top and 5.61 eV below the conduction-band bottom. No positive state was found to be stable in the gap (but no starting structure put a second hole into the first one's distortion).", "Counting from the valence-band top, the study from r²SCAN's energies, in the same gap, has (0/−1) at 2.12 eV. That study's energy at a charge of 0 isn't plain r²SCAN's, whose self-interaction tends to spread a carrier. The trapped hole's energy is taken from its orbital, as calculated in the same structure without that carrier.", "At a charge of −1, it has 4 O at 1.63 Å, where B had 4 O at 1.47 Å. At a charge of 0, with one unpaired electron and 72% of the atoms' spin on one O, it has 4 O at 1.56 to 1.78 Å, where B had 4 O at 1.47 Å.", "With self-interaction taken out, the study in r²SCAN traps a hole 2.12 eV from the valence-band top, at a charge of 0. Methods can differ by half an eV or more on such a carrier, even on one structure.", "HSE06 often makes so wide a gap too narrow, by a few tenths of an eV or, in the widest, by over 2 eV, so levels may lie further from one edge or both than is given, and one just inside the true gap may be missed."]}, "run_times": {"this_property": ["Our DFT code, r²SCAN single point (66 atoms, 24 k-points): 8 s on 16 vCPUs (AMD EPYC).", "Our DFT code, HSE06 single point (66 atoms, 3×3×3 k-mesh): 4.5 min on 32 vCPUs (Intel Xeon).", "Our DFT code, r²SCAN single point with band energies (66 atoms, 24 k-points, bands at 4 k-points): 14 s on 16 vCPUs (AMD EPYC).", "Our DFT code, r²SCAN DFPT Γ-point phonons, permittivity and Born charges with their ground state (66 atoms, 24 k-points): 1.9 h on 16 vCPUs (AMD EPYC).", "pydefect, finite-size charge corrections, 19 runs: 2 to 4 s each on 4 vCPUs, summing to 53 s.", "Its runs, timed or not, include those on the perfect crystal, and the semilocal search for the defect's structures."]}}